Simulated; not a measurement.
{"formula": "RbInH2", "space_group": "Pnma", "property": "refractive index and optical absorption", "method": {"name": "r²SCAN by independent particles, moved to HSE06's gap, without excitons, local fields, phonons or spin–orbit coupling", "program": "dft", "known_error": "In our tests on 54 crystals with direct gaps over 1.2 eV, it missed the refractive index measured below the gap by 3% on average, while Abbe numbers were about a quarter too high, and absorption near the edge was often only half the measured."}, "notes": ["The onsets share the error of HSE06's gap. In our tests on 150 semiconductors to which it gave 1 to 4 eV, HSE06 missed the measured gap by 0.3 eV on average, and was up to about 1 eV too narrow in ionic ones.", "Coordinates of k are in the reciprocal axes of the conventional cell.", "The remaining notes are on the crystal's structure and ground state.", "The gap in r²SCAN is typically 20 to 30% too narrow, by our tests."], "caution": "The crystal's structure or ground state is in some doubt; see the notes after the results.", "structure": {"cell": {"a": 8.303, "b": 5.101, "c": 8.463}, "sites": [["Rb", "4c", 0.1253, 0.25, 0.1358], ["In", "4c", 0.0593, 0.25, 0.551], ["H", "4c", 0.0838, 0.25, 0.7652], ["H", "4c", 0.274, 0.25, 0.4923]], "relaxed_in": "r²SCAN", "starting_structure": "a guess, made by putting other elements into another crystal's structure, and relaxing or resizing it with learned potentials"}, "values": {"refractive_index_at_long_wavelengths": 2.29, "electronic_permittivity": 5.41, "refractive_index_at_589_nm": 3.58, "refractive_index_at_589_nm_by_polarisation": {"along a": 2.12, "along b": 6.49, "along c": 2.12}, "birefringence_at_long_wavelengths": 0.859, "birefringence_at_589_nm": 4.372, "abbe_number": null, "onset_of_direct_absorption_at_1_per_μm_eV": 2.01, "onset_above_band_gap_eV": 0.01, "onset_of_direct_absorption_at_10_per_μm_eV": 2.04, "direct_absorption_at_589_nm_per_μm": 23, "efficiency_of_an_ideal_solar_cell_0.5_μm_thick_by_direct_absorption_percent": 22.6}, "ground_state": {"method": "r²SCAN", "program": "dft", "energy_above_hull_meV_per_atom": 12, "magnetic_order": "none"}, "notes_on_the_results": {"notes": ["Every transition is moved up by 0.28 eV, which makes the least direct gap 2.01 eV, as in HSE06. That is also its band gap, to within 0.02 eV.", "The transition across r²SCAN's least direct gap, at a point near k = (0.14, 0, 0.27), is allowed: its Kane energy 2|p|²/m is 3.08 eV, as a mean over polarisations (0.00 along a, 9.2 along b and 0.00 along c). Another strong transition lies only 0.08 eV higher, and isn't counted.", "Some polarisation reaches 1 per μm at 2.01 eV, and at 3.49 eV all of them do, a spread of 1.48 eV. By axis, it is first reached at 3.36 eV along a, 2.01 eV along b and 3.49 eV along c.", "Up to 9 eV, the mean ε₂, smoothed by 0.1 eV, has peaks of 12 at 2.2 eV, 7.0 at 5.0 eV and 6.1 at 5.8 eV.", "Light of 589 nm lies above the direct gap, so the index there is the real part of a complex one, which we haven't tested and which can change fast with the wavelength. The mean index doesn't rise from 656 nm to 486, where it is 2.97 and 2.00, so it has no Abbe number.", "The mean indices, the absorption, its onsets and the efficiency are from n and k averaged over the three principal polarisations, whose permittivities are the eigenvalues of the complex tensor. The electronic permittivity is the mean of those eigenvalues in the static limit, and so needn't be the mean index squared. At 589 nm the three polarisations have indices of 2.12, 2.12 and 6.49, and coefficients 4πk/λ of 0.01, 0.01 and 70 per μm. Where the polarisations differ much, a real film or powder can be far from their mean, depending on its grains' size and orientation.", "Sunlight (AM1.5G) offers 14.6 mA/cm² above the band gap of 2.00 eV, of which a film 500 nm thick on a mirror, with no reflection at its front, absorbs 14.4. With only the radiative loss of a perfect absorber with that gap, a film's efficiency would be 22.6%.", "The remaining notes are on the crystal's structure and ground state.", "The crystal's relaxation moved far from the starting structure.", "The crystal lies 12 meV per atom above another structure of this formula, one from OQMD in space group Cmcm."]}, "run_times": {"this_property": ["HSE06 single point with band energies (16 atoms, 45 k-points, bands at 7 k-points): 16 s on 16 vCPUs (Intel Xeon).", "r²SCAN single point with independent-particle optics (16 atoms, 54 k-points, 116 bands, k·p interpolation between the k-points): 80 s on 4 vCPUs (Intel Xeon).", "r²SCAN single point with independent-particle optics (16 atoms, 54 k-points, 1 k-point for the optics, 27 empty bands): 20 s on 4 vCPUs (Intel Xeon).", "Together these used 11 vCPU-minutes."]}}